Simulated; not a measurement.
{"formula": "PbMnIn4S8", "space_group": "R3m", "property": "band gap", "method": {"name": "HSE06, without phonons or spin–orbit coupling", "program": "dft", "known_error": "In our tests HSE06 left no gap in two magnets that are measured to have one of about 1 eV or more."}, "notes": ["The calculation keeps the crystal's symmetry, so it could miss a gap that needs orbitals or charges to order, or atoms to pair.", "The remaining notes are on the crystal's structure and ground state.", "Without a U, r²SCAN can turn an insulating sulfide or selenide with moments into a metal, as r²SCAN did GaV₄S₈ in our tests, though most such metals had no gap in HSE06 either.", "r²SCAN can give a metal moments that are too large, or that the real one lacks, and can choose the wrong order."], "values": {"band_gap_eV": 0.0}, "structure": {"cell": {"a": 7.95, "c": 18.405}, "sites": [["Pb", "3a", 0, 0, 0], ["Mn", "3a", 0, 0, 0.3968], ["In", "3a", 0, 0, 0.7757], ["In", "9b", 0.1612, 0.8388, 0.2288], ["S", "3a", 0, 0, 0.1491], ["S", "3a", 0, 0, 0.6379], ["S", "9b", 0.155, 0.845, 0.4838], ["S", "9b", 0.1942, 0.8058, 0.9781]], "relaxed_in": "r²SCAN", "starting_structure": "a calculated one from the Alexandria database"}, "ground_state": {"method": "r²SCAN", "program": "dft", "energy_above_hull_meV_per_atom": 85, "band_gap_eV": 0.0, "band_gap_with_spin_orbit_eV": 0.0, "magnetic_order": "antiferromagnetic"}, "run_times": {"this_property": ["HSE06 single point with band energies, 2 runs (28 atoms, 25 k-points, bands at 3 k-points, spin-polarised): 2.5 to 3.8 min each on 32 vCPUs (Intel Xeon).", "PBEsol+U single point, 2 runs (28 atoms, 4 k-points, spin-polarised): 13 to 17 s each on 4 vCPUs (Intel Xeon).", "PBEsol+U search for the lowest filling of the orbitals (28 atoms, 4 k-points, spin-polarised, light settings): 31 s on 4 vCPUs (Intel Xeon).", "Together these used 3.4 vCPU-hours."]}}